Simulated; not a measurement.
{"formula": "MgTi5In2", "space_group": "Amm2", "property": "plasma frequency and Fermi velocity", "method": {"name": "r²SCAN", "program": "The DFT code and BoltzTraP2 26.3.1", "known_error": "In our tests on 28 metals, its plasma frequencies missed the measured ones by 13% in the median and were mostly too high, most of all in the magnets Fe and FeSn, at 1.7 and 2.6 times the measured."}, "notes": ["BoltzTraP2 interpolated the bands from 236 irreducible k-points. The sums over the Fermi surface are at 300 K, without spin–orbit coupling. The plasma frequency is Drude's, unscreened. All electrons are taken to have one mean free path λ, which isn't calculated. Correlations that make electrons heavier are left out.", "These are the figures of the magnetic order that is given, and can change much with that order.", "The remaining notes are on the crystal's structure and ground state.", "r²SCAN can give a metal moments that are too large, or that the real one lacks, and can choose the wrong order."], "values": {"plasma_frequency_eV": 1.93, "rms_fermi_velocity_1e5_m_per_s": 2.54, "resistivity_times_mean_free_path_1e-16_ohm_m2": 36.8, "lowest_plasma_frequency_eV": 1.55, "highest_plasma_frequency_eV": 2.34, "resistivity_times_mean_free_path_along_best_axis_1e-16_ohm_m2": 25.3, "resistivity_times_mean_free_path_along_worst_axis_1e-16_ohm_m2": 56.2, "spin_polarisation_of_current_percent": -15}, "structure": {"cell": {"a": 4.812, "b": 5.916, "c": 10.655}, "sites": [["Mg", "2a", 0, 0, 0], ["Ti", "2b", 0.5, 0, 0.3488], ["Ti", "4d", 0, 0.2332, 0.249], ["Ti", "4e", 0.5, 0.2569, 0.6057], ["In", "2a", 0, 0, 0.5073], ["In", "2b", 0.5, 0, 0.8439]], "relaxed_in": "r²SCAN", "starting_structure": "a calculated one from the Open Quantum Materials Database"}, "ground_state": {"method": "r²SCAN", "program": "dft", "energy_above_hull_meV_per_atom": 25, "magnetic_order": "ferromagnetic"}, "notes_on_the_results": {"notes": ["The plasma frequency is 2.34 eV along b, 1.80 along a and 1.55 along c, with a root mean square of 1.93.", "The resistivity times λ is 25.3 × 10⁻¹⁶ Ω m² along b, 41.1 along a and 56.2 along c, with a harmonic mean of 36.8.", "The mean plasma frequency is 1.26 eV for the majority spin and 1.46 eV for the minority spin, which add in squares. In these sums the two spins have 0.20 and 0.22 states per eV and atom, with root-mean-square velocities of 2.43 and 2.63 × 10⁵ m/s. With one relaxation time, the current's spin polarisation is 15%, in favour of the minority spin."]}, "run_times": {"this_property": ["r²SCAN single point with band energies, 3 runs (8 atoms, 600 k-points, spin-polarised): from 21 s (bands at 92 k-points) to 43 s (bands at 320 k-points) on 16 vCPUs (AMD EPYC), summing to 93 s.", "BoltzTraP2, band interpolation and Boltzmann transport, 2 runs (8 atoms): 6 s (11 bands, 92 irreducible k-points) and 6 s (12 bands, 236 irreducible k-points) on 4 vCPUs (AMD EPYC).", "Together these used 26 vCPU-minutes."]}}